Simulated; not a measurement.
{"formula": "FePt9In2", "space_group": "P4/mmm", "property": "plasma frequency and Fermi velocity", "method": {"name": "r²SCAN", "program": "The DFT code and BoltzTraP2 26.3.1", "known_error": "In our tests on 28 metals, its plasma frequencies missed the measured ones by 13% in the median and were mostly too high, most of all in the magnets Fe and FeSn, at 1.7 and 2.6 times the measured."}, "notes": ["BoltzTraP2 interpolated the bands from 702 irreducible k-points. The sums over the Fermi surface are at 300 K, without spin–orbit coupling. The plasma frequency is Drude's, unscreened. All electrons are taken to have one mean free path λ, which isn't calculated. Correlations that make electrons heavier are left out.", "These are the figures of the magnetic order that is given, and can change much with that order.", "The remaining notes are on the crystal's structure and ground state.", "r²SCAN can give a metal moments that are too large, or that the real one lacks, and can choose the wrong order."], "values": {"plasma_frequency_eV": 4.1, "rms_fermi_velocity_1e5_m_per_s": 3.94, "resistivity_times_mean_free_path_1e-16_ohm_m2": 13.0, "lowest_plasma_frequency_eV": 3.67, "highest_plasma_frequency_eV": 4.29, "resistivity_times_mean_free_path_along_best_axis_1e-16_ohm_m2": 11.9, "resistivity_times_mean_free_path_along_worst_axis_1e-16_ohm_m2": 15.8, "spin_polarisation_of_current_percent": 26}, "structure": {"cell": {"a": 3.977, "c": 11.901}, "sites": [["Fe", "1a", 0, 0, 0], ["Pt", "1c", 0.5, 0.5, 0], ["Pt", "2e", 0, 0.5, 0.5], ["Pt", "2h", 0.5, 0.5, 0.3289], ["Pt", "4i", 0, 0.5, 0.1563], ["In", "2g", 0, 0, 0.3297]], "relaxed_in": "r²SCAN", "starting_structure": "a calculated one from the Alexandria database"}, "ground_state": {"method": "r²SCAN", "program": "dft", "energy_above_hull_meV_per_atom": 0, "magnetic_order": "ferromagnetic"}, "notes_on_the_results": {"notes": ["The plasma frequency is 4.29 eV in the ab plane and 3.67 along c, with a root mean square of 4.10.", "The resistivity times λ is 11.9 × 10⁻¹⁶ Ω m² in the ab plane and 15.8 along c, with a harmonic mean of 13.0.", "The mean plasma frequency is 3.25 eV for the majority spin and 2.50 eV for the minority spin, which add in squares. In these sums the two spins have 0.35 and 0.30 states per eV and atom, with root-mean-square velocities of 4.25 and 3.54 × 10⁵ m/s. With one relaxation time, the current's spin polarisation is 26%, in favour of the majority spin."]}, "run_times": {"this_property": ["r²SCAN single point with band energies, 8 runs (12 atoms, 486 k-points, spin-polarised): from 23 s (bands at 56 k-points) to 60 s (bands at 320 k-points) on 16 vCPUs (AMD EPYC), summing to 5.8 min.", "BoltzTraP2, band interpolation and Boltzmann transport, 4 runs (12 atoms, 18 bands): from 6 s (56 irreducible k-points) to 11 s (702 irreducible k-points) on 4 vCPUs (AMD EPYC), summing to 33 s.", "Together these used 95 vCPU-minutes."]}}